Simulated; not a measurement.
{"formula": "FeGe2", "space_group": "I4/mcm", "property": "lattice thermal conductivity", "of": {"temperature_K": 300}, "method": {"name": "the phonons' Boltzmann equation with three-phonon, four-phonon and isotope scattering but none by electrons or spins, and wave-like tunnelling between branches, on forces from r²SCAN", "program": "The DFT code, phono3py 4.13 and FourPhonon 1.3, with our own scripts for the force constants", "known_error": "In our test on six metals, against the lattice's part in published calculations that have the electrons' scattering, three came within 15% and three were about 2 to 4 times too high, and four carbides and nitrides that we checked for their high values were 4 to 9 times too high."}, "notes": ["The conductivity is a mean over directions, for the perfect lattice as it is at 0 K, whether or not that survives to this temperature.", "The force constants were fitted to the forces in 54 randomly displaced supercells, without the long-range forces of Born charges, which need a gap.", "The forces are those of the antiferromagnetic state that was calculated, at 0 K. Heat that the spins carry is left out, and so is their scattering of phonons. That scattering would lower the lattice's part, above all where the spins are disordered.", "In r²SCAN the crystal has no gap, or one of under 0.1 eV. Heat that electrons carry, which is most of a good metal's, is left out, and so is their scattering of phonons. In our test, InAs, InSb and black phosphorus, whose calculated gaps are under 0.1 eV, came within 13% of their measured conductivities. Cu, TiC and θ-TaN came within 15% of the lattice's part in published calculations that have that scattering, but W was 4 times as high. Al was about 2 to 3.5 times as high as published even without it. TiN, HfN, TaC and NbC, which were checked for their high values, were 4 to 9 times as high as published lattice parts.", "The strongest bonds set the cubic forces' share, which says little of a loosely held atom.", "The carriers' medians are weighted by the heat that each mode carries, and that of the free path needn't be the product of the other two. These medians follow whichever modes still carry the heat, so more scattering can raise them.", "Branches are counted from the lowest at each wavevector.", "The phonons' mesh has 1,782 wavevectors, and a listed mode's share of the heat is that of all its equivalent wavevectors together. The modes nearest Γ also stand for the longer waves that the mesh misses, so their shares, and those of the lowest frequencies, depend on the mesh.", "Tunnelling between branches is in the conductivity, and is left out of the shares of the heat and of the medians. Tunnelling isn't calculated again for any figure in grains, with one isotope or without four-phonon scattering.", "The grains' walls are taken to scatter every phonon.", "The heat capacity and the diffusivity too are the vibrations' alone.", "The supercells' electrons are smeared by 0.2 eV, which weakens any anomaly that comes from the Fermi surface.", "Wavevectors q are in the reciprocal axes of the conventional cell.", "The remaining notes are on the crystal's structure and ground state.", "r²SCAN puts the magnetic metals Cr, Fe and Co too low in energy beside many of their compounds, so one that has been made can seem unstable, most of all where that element is among its competing phases.", "r²SCAN can give a metal moments that are too large, or that the real one lacks, and can choose the wrong order."], "values": {"conductivity_W_per_m_K": 8.2, "conductivity_by_axis_W_per_m_K": {"a": 7.8, "b": 7.8, "c": 8.9}, "isotopically_pure_conductivity_W_per_m_K": 8.6, "conductivity_in_100_nm_grains_W_per_m_K": 5.6, "lattice_thermal_diffusivity_mm2_per_s": 3.0, "isochoric_heat_capacity_MJ_per_m3_K": 2.72, "heat_carriers": {"median_free_path_nm": 25, "median_speed_km_per_s": 3.0, "median_lifetime_ps": 7.9, "percent_of_heat_capacity_that_carries_half_the_heat": 1.4}, "frequency_below_which_heat_is_carried_cm-1": {"50%": 78, "90%": 196}, "percent_of_heat_by_frequency_cm-1": {"0 to 25": 5, "25 to 50": 25, "50 to 75": 16, "75 to 100": 15, "100 to 125": 8, "125 to 150": 8, "150 to 175": 9, "175 to 200": 5, "200 to 225": 4, "225 to 250": 2, "over 250": 3}, "percent_of_heat_by_branch": {"1": 15, "2": 23, "3": 29, "4": 2, "5": 1, "6": 2, "7 to 18": 28}, "modes_that_carry_the_most_heat": [{"branch": 3, "at": "q = (1/9, 0, 0)", "equivalent_wavevectors": 4, "frequency_cm-1": 37, "speed_km_per_s": 5.8, "lifetime_ps": 81, "percent_of_heat": 6.8}, {"branch": 2, "at": "q = (1/9, 0, 1/11)", "equivalent_wavevectors": 8, "frequency_cm-1": 33, "speed_km_per_s": 3.6, "lifetime_ps": 52, "percent_of_heat": 2.8}, {"branch": 3, "at": "q = (1/9, 0, 1/11)", "equivalent_wavevectors": 8, "frequency_cm-1": 46, "speed_km_per_s": 5.1, "lifetime_ps": 25, "percent_of_heat": 2.7}, {"branch": 2, "at": "q = (1/9, 1/9, 0)", "equivalent_wavevectors": 4, "frequency_cm-1": 35, "speed_km_per_s": 3.8, "lifetime_ps": 67, "percent_of_heat": 2.0}, {"branch": 3, "at": "q = (0, 0, 1/11)", "equivalent_wavevectors": 2, "frequency_cm-1": 36, "speed_km_per_s": 5.7, "lifetime_ps": 49, "percent_of_heat": 1.9}, {"branch": 2, "at": "q = (1/9, 0, 0)", "equivalent_wavevectors": 4, "frequency_cm-1": 23, "speed_km_per_s": 3.5, "lifetime_ps": 56, "percent_of_heat": 1.8}, {"branch": 3, "at": "q = (1/9, 1/9, 0)", "equivalent_wavevectors": 4, "frequency_cm-1": 50, "speed_km_per_s": 5.5, "lifetime_ps": 27, "percent_of_heat": 1.8}, {"branch": 3, "at": "q = (1/9, 1/9, 1/11)", "equivalent_wavevectors": 8, "frequency_cm-1": 56, "speed_km_per_s": 5.2, "lifetime_ps": 15, "percent_of_heat": 1.6}], "heat_capacity_weighted_anharmonic_linewidth_percent_of_frequency": 1.2, "cubic_forces_at_classical_thermal_displacements_percent_of_harmonic": 18, "four_phonon_percent_of_heat_carrying_phonons_scattering": 8, "tunnelling_percent_of_conductivity": 2}, "structure": {"cell": {"a": 5.911, "c": 4.918}, "sites": [["Fe", "4a", 0, 0, 0.25], ["Ge", "8h", 0.1546, 0.6546, 0]], "relaxed_in": "r²SCAN", "starting_structure": "a calculated one from the Materials Project"}, "ground_state": {"method": "r²SCAN", "program": "dft", "energy_above_hull_meV_per_atom": 130, "magnetic_order": "antiferromagnetic"}, "notes_on_the_results": {"notes": ["The conductivity would be 9% higher without four-phonon scattering, and 3% lower in the relaxation-time approximation.", "Our own correction for the longest sound waves, which phono3py's mesh samples poorly, gives 11% of the conductivity.", "A separate calculation of its harmonic spectrum, by frozen waves, found no imaginary mode at its own wavevectors."]}, "run_times": {"this_property": ["Drawing of randomly displaced supercells: 1 s on 4 vCPUs (AMD EPYC).", "r²SCAN single point, 58 runs (spin-polarised): from 50 s (48 atoms, 20 k-points) to 3.2 min (60 atoms, 72 k-points) on 16 vCPUs (AMD EPYC), summing to 99 min.", "phono3py and FourPhonon, phonon Boltzmann transport with three-phonon scattering and randomly sampled four-phonon processes, after a fit of force constants to given forces (6 atoms, 1,782 three-phonon q-points): 5.7 min on 16 vCPUs (AMD EPYC).", "Together these used 28 vCPU-hours."]}}